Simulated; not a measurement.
{"formula": "K2TiF5", "space_group": "Pnma", "property": "surface energy and band edges", "of": {"face": "(0 1 0)", "termination": "half a plane of K2F, with F at 1.38 Å beneath it as cut"}, "method": {"name": "r²SCAN+U (U = 1.4 eV on Ti) on a slab", "program": "dft", "known_error": "Magnets with a gap are untested, and on ten faces of other crystals ionisation energies were on average 0.8 eV too low in r²SCAN and 0.4 eV off in HSE06, and up to 1.7 and 1.1 too low. No slab in those tests had a U."}, "notes": ["The slab was started in the crystal's magnetic order, and no other was tried at the face.", "The band edges are the crystal's own, and leave out the face's states in the gap.", "The moments are sizes, for each element's outermost atoms, however deep those lie. Each is within a sphere whose radius is about 0.4 of its atom's shortest bond, so a change in that bond at the face changes the value by that alone.", "The cut leaves half of one plane on each side, and a face that ends in a whole plane can have very different values.", "The cut breaks 24.9 K–F (2.68 to 3.05 Å) and 3.1 Ti–F (2.04 Å) bonds per nm², for the two new faces together.", "The slab is bare and stoichiometric. A learned potential (PET-OMat) chose its cut and starting positions, from which r²SCAN+U relaxed it, with its middle held. A reconstruction may have been missed.", "The remaining notes are on the crystal's structure and ground state.", "In our tests on five chlorides and bromides, the gap in r²SCAN with a U was up to 1.5 eV too narrow. We have tested no fluoride, whose gap may be several eV too narrow.", "r²SCAN+U can choose the wrong magnetic order, or give one to a crystal that really has none.", "A U can give moments to a compound with one d electron that really has none, as it does the metal SrVO₃, and VO₂, whose ions really pair."], "caution": "Some of these results are doubtful; see the notes after them.", "values": {"surface_energy_J_per_m2": 0.41, "ionisation_energy_eV": 3.23, "electron_affinity_eV": 1.26, "gap_at_face_eV": 1.49, "filled_surface_states_above_valence_top_eV": 0.36, "empty_surface_states_below_conduction_bottom_eV": 0.12, "tensile_surface_stress_averaged_over_directions_N_per_m": -0.3, "outer_atoms_move_out_from_slab_middle_A": {"K": {"least": -0.42, "greatest": -0.31}, "F": -0.05}, "moment_within_spheres_of_topmost_atoms_μB": {"Ti": 0.7}, "their_moment_within_spheres_in_the_crystal_μB": {"Ti": 0.7}}, "structure": {"cell": {"a": 5.969, "b": 7.561, "c": 10.755}, "sites": [["K", "4c", 0.0146, 0.25, 0.3598], ["K", "4c", 0.418, 0.25, 0.7963], ["Ti", "4a", 0, 0, 0], ["F", "4c", 0.1253, 0.25, 0.9893], ["F", "8d", 0.1239, 0.5285, 0.8283], ["F", "8d", 0.2175, 0.0668, 0.5692]], "relaxed_in": "r²SCAN+U (U = 1.4 eV on Ti)", "starting_structure": "a calculated one from the Materials Project", "slab": {"atoms": 96, "thickness_A": 22.7, "surface_cell": {"a": 5.97, "b": 10.76, "gamma": 90.0}}}, "ground_state": {"method": "r²SCAN+U", "program": "dft", "energy_above_hull_meV_per_atom": 10, "magnetic_order": "ferromagnetic", "kind_of_order_is_decided_in_this_method": false}, "notes_on_the_results": {"notes": ["Those differ slightly, which adds to the error of any difference between the runs, and can by itself fail a check.", "Relaxing moves F atoms by up to 1.5 Å, so the values are of a face that has rearranged, and may no longer end as it was cut.", "The lowest of the face's empty states lies only 1.37 eV under the vacuum level, and so may reach well outside the face.", "A calculation of the band edges in HSE06 failed.", "In the slab's middle, the orbitals that have a U started from the crystal's own filling. Near its faces they went on from a thinner slab's, which had started from that too. The free atoms were slightly shaken. Some or all of the outer Ti ions ended in another filling than the crystal's. The outer ions' other fillings weren't searched, and one may lie lower.", "The remaining notes are on the crystal's structure and ground state.", "The magnetic order is undecided, since the lowest states are too close to rank with confidence."]}, "run_times": {"this_property": ["The learned potential PET-OMat, first guess at the structure, which DFT may not use (32 atoms): 14 s on 4 vCPUs (AMD EPYC).", "The learned potential PET-OMat, screening and relaxations of candidate slabs, 4 runs: from 2.8 min (at most 96 atoms, 1 face) to 8.1 min (at most 200 atoms, 3 faces) on 16 vCPUs, summing to 21 min.", "r²SCAN+U relaxation in a fixed cell, 9 runs (spin-polarised): from 57 s (32 atoms, 32 k-points, 5 steps) to 11 min (96 atoms, 6 k-points, cell with vacuum, 6 steps) on 16 vCPUs, summing to 38 min.", "r²SCAN+U single point, 12 runs (spin-polarised): from 15 s (32 atoms, 32 k-points) to 3.5 min (64 atoms, 12 k-points, cell with vacuum) on 16 vCPUs, summing to 14 min.", "r²SCAN+U single point with band energies, 3 runs (spin-polarised, cell with vacuum): from 3.5 min (64 atoms, 12 k-points, bands at 29 k-points) to 7.8 min (96 atoms, 8 k-points, bands at 22 k-points) on 16 vCPUs (Intel Xeon), summing to 18 min.", "r²SCAN+U single point with band energies (32 atoms, 18 k-points, bands at 1 k-point, spin-polarised): 33 s on 4 vCPUs (Intel Xeon).", "HSE06 single point (32 atoms, 18 k-points, spin-polarised): 48 s on 16 vCPUs (AMD EPYC).", "HSE06 single point, 2 runs (spin-polarised, cell with vacuum): 30 min (32 atoms, 6 k-points) and 61 min (64 atoms, 2 k-points) on 16 vCPUs (Intel Xeon).", "HSE06 single point, unfinished (64 atoms, 6 k-points, spin-polarised, cell with vacuum): 6.7 h on 16 vCPUs (Intel Xeon).", "Together these used 156 vCPU-hours.", "These runs were for 3 cuts of its faces together."]}}